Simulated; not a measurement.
{"formula": "Ag3GeF8", "space_group": "C222", "property": "magnetocrystalline anisotropy and orbital moments", "method": {"name": "r²SCAN with spin–orbit coupling, by second variation with a local stand-in for r²SCAN's exchange–correlation kernel in the spins' response", "program": "dft", "known_error": "On 20 ferromagnetic metals in our tests, given their measured structures and orders, it had the measured easy direction for 15 and the anisotropy constant within a factor of two for 10, but another order can reverse its sign."}, "notes": ["These values belong to the calculated collinear order, which may well not be the real one, and another order would have others.", "The finest k-mesh has 2,400 points, with 117 empty bands and a smearing of 0.1 eV.", "An element's sites are numbered as they come in the structure.", "The remaining notes are on the crystal's structure and ground state.", "Without a U, r²SCAN can turn an insulating oxide or halide with moments into a metal.", "r²SCAN can give a metal moments that are too large, or that the real one lacks, and can choose the wrong order."], "caution": "Some of these results are doubtful; see the notes after them.", "structure": {"cell": {"a": 5.557, "b": 10.67, "c": 6.798}, "sites": [["Ag", "2a", 0, 0, 0], ["Ag", "4k", 0.25, 0.25, 0.7567], ["Ge", "2d", 0, 0, 0.5], ["F", "4g", 0, 0.202, 0], ["F", "4h", 0, 0.1726, 0.5], ["F", "8l", 0.2267, 0.0054, 0.6876]], "relaxed_in": "r²SCAN", "starting_structure": "a calculated one from the Alexandria database"}, "values": {"anisotropy_constant_MJ_per_m3": null}, "ground_state": {"method": "r²SCAN", "program": "dft", "energy_above_hull_meV_per_atom": 61, "magnetic_order": "ferromagnetic", "kind_of_order_is_decided_in_this_method": false}, "notes_on_the_results": {"notes": ["None of the figures below is given as a value, since it is an oxide or a halide that comes out as a metal, which is often false and then spoils the anisotropy.", "Spin–orbit coupling is added to the collinear state by second variation. In r²SCAN the spin moments within atomic spheres are Ag1 0.24, Ag2 0.20, F1 0.12 μB. The net spin moment gives μ₀M = 0.06 T.", "The easiest direction comes out as c. Spins along a cost 0.095 meV per magnetic atom more, and along b, the hardest, 0.446. The barrier between the first two is K = 0.227 MJ/m³, to within about 0.280 from the k-points and their smearing.", "Orbital moments within atomic spheres, in second variation, with the spins along c and then along a, and positive where parallel to the atom's spin: Ag1 0.081 and 0.118; Ag2 0.035 and 0.048; F1 −0.011 and −0.014 μB.", "The remaining notes are on the crystal's structure and ground state.", "The magnetic order is undecided, since the lowest states are too close to rank with confidence.", "The ground state's Fermi level lies about 0.5 eV below a gap of about 1.8 eV, with 1 hole between them for every 12 atoms."]}, "run_times": {"this_property": ["r²SCAN single point with force-theorem magnetic anisotropy, 2 runs (12 atoms, 300 k-points, spin-polarised): 94 s and 4.9 min (2,400-point k-mesh for the non-self-consistent bands) on 16 vCPUs (AMD EPYC).", "pymatgen, Ewald sums of magnetic dipoles: 1 s on 4 vCPUs (AMD EPYC).", "Together these used 1.7 vCPU-hours."]}}